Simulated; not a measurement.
{"formula": "Nd(NH2SO3)3·2H2O", "space_group": "P-1", "property": "surface energy and band edges", "of": {"face": "(0 1 0)", "termination": "3 H, with NH2O at 0.57 Å, O at 0.76 Å, N at 0.88 Å, O at 1.31 Å, H at 1.53 Å, HSO at 1.71 Å, O at 1.85 Å, S at 2.01 Å, O at 2.09 Å and NHSO at 2.40 Å beneath it as cut"}, "method": {"name": "r²SCAN+rVV10 on a slab, with HSE06 for the band edges that are marked so", "program": "our DFT code", "known_error": "In our tests on ten faces, ionisation energies were on average 0.4 eV off in HSE06 and 0.8 in r²SCAN, and up to 1.1 and 1.7 too low (MgO), and seven faces' affinities 0.3 and 0.4 eV off on average, and up to 0.9 and 1.2; the surface energy is untested."}, "notes": ["The band edges are the crystal's own, and leave out the face's states in the gap.", "Layers, chains or molecules can stay where the learned potential left them, with forces under the limit, so the outer atoms' moves are unsure.", "The band edges leave out the 4f levels of Nd, which may really lie in the gap and set the ionisation energy or the affinity.", "The slab is bare and stoichiometric. A learned potential (PET-OMat) chose its cut and starting positions, from which r²SCAN+rVV10 relaxed it, with its middle held. A reconstruction may have been missed.", "The remaining notes are on the crystal's structure and ground state.", "Nd is calculated as trivalent, with its 4f electrons held in the core, so their moment and levels are left out. Its PAW file is pslibrary's, regenerated with an added f projector that was set by agreement with VASP.", "The gap in r²SCAN+rVV10 is usually too narrow, but the 4f levels that are left out, above all Pr's and Tb's, can really lie inside a wide gap, and make the real one narrower still."], "caution": "Some of these results are doubtful; see the notes after them.", "values": {"surface_energy_J_per_m2": 0.26, "cleavage_energy_meV_per_A2": 32.0, "ionisation_energy_eV": 7.25, "electron_affinity_eV": 1.06, "ionisation_energy_hse06_eV": 8.08, "electron_affinity_hse06_eV": 0.61, "gap_at_face_eV": 5.85, "filled_surface_states_above_valence_top_eV": 0.19, "empty_surface_states_below_conduction_bottom_eV": 0.16, "tensile_surface_stress_averaged_over_directions_N_per_m": 0.1, "outer_atoms_move_out_from_slab_middle_A": {"H": {"least": -0.31, "greatest": 0.01}}}, "structure": {"cell": {"a": 7.772, "b": 8.958, "c": 9.172, "alpha": 118, "beta": 94.42, "gamma": 92.16}, "sites": [["Nd", "2i", 0.2227, 0.3763, 0.2147], ["N", "2i", 0.2183, 0.9113, 0.2529], ["N", "2i", 0.2344, 0.3275, 0.6945], ["N", "2i", 0.3211, 0.8669, 0.736], ["H", "2i", 0.1232, 0.9742, 0.3239], ["H", "2i", 0.1341, 0.2396, 0.6236], ["H", "2i", 0.193, 0.4462, 0.7517], ["H", "2i", 0.2823, 0.019, 0.1362], ["H", "2i", 0.3054, 0.0197, 0.964], ["H", "2i", 0.3185, 0.8987, 0.3245], ["H", "2i", 0.3309, 0.3226, 0.8777], ["H", "2i", 0.3871, 0.7847, 0.7624], ["H", "2i", 0.3946, 0.9032, 0.6686], ["H", "2i", 0.5098, 0.3454, 0.9878], ["S", "2i", 0.1364, 0.768, 0.6215], ["S", "2i", 0.1379, 0.7236, 0.1049], ["S", "2i", 0.3944, 0.3223, 0.5847], ["O", "2i", 0.0299, 0.2431, 0.9519], ["O", "2i", 0.0356, 0.7433, 0.738], ["O", "2i", 0.0665, 0.8824, 0.5654], ["O", "2i", 0.1177, 0.6075, 0.1757], ["O", "2i", 0.1709, 0.6039, 0.4859], ["O", "2i", 0.2608, 0.6694, 0.9817], ["O", "2i", 0.3119, 0.0906, 0.0849], ["O", "2i", 0.3226, 0.2866, 0.4183], ["O", "2i", 0.3842, 0.3407, 0.9864], ["O", "2i", 0.4975, 0.1881, 0.5778], ["O", "2i", 0.4833, 0.4931, 0.6796]], "relaxed_in": "r²SCAN+rVV10", "starting_structure": "a calculated one from the Materials Project", "slab": {"atoms": 168, "thickness_A": 23.6, "surface_cell": {"a": 7.77, "b": 9.17, "gamma": 85.6}}}, "ground_state": {"method": "r²SCAN+rVV10", "program": "our DFT code", "energy_above_hull_meV_per_atom": 87, "magnetic_order_without_4f_moments": "none"}, "notes_on_the_results": {"notes": ["Relaxing moves H atoms by up to 1.2 Å, so the values are of a face that has rearranged, and may no longer end as it was cut.", "The lowest of the face's empty states lies only 1.22 eV under the vacuum level, and so may reach well outside the face.", "The gap is wider than any in our tests, so the band edges may be off by more than in those.", "The cut breaks only hydrogen bonds, 5.6 H···N (1.83 to 1.90 Å) and 2.8 H···O (2.00 Å) per nm², for the two new faces together."]}, "run_times": {"this_property": ["The learned potential PET-OMat, first guess at the structure, which DFT may not use (56 atoms): 30 s on 4 vCPUs (Intel Xeon).", "The learned potential PET-OMat, screening and relaxations of candidate slabs, 4 runs: from 3.7 min (at most 128 atoms, 1 face) to 21 min (at most 128 atoms, 9 faces) on 16 vCPUs (AMD EPYC), summing to 52 min.", "Our DFT code, r²SCAN+rVV10 relaxation in a fixed cell, 5 runs (cell with vacuum): from 81 s (112 atoms, 4 k-points, 11 steps) to 2.1 min (168 atoms, 6 k-points, 8 steps) on 16 vCPUs (AMD EPYC), summing to 8.2 min.", "Our DFT code, r²SCAN+rVV10 single point, 10 runs: from 10 s (56 atoms, 30 k-points) to 60 s (112 atoms, 9 k-points, cell with vacuum) on 16 vCPUs, summing to 5.0 min.", "Our DFT code, r²SCAN+rVV10 single point with band energies, 4 runs: from 8 s (56 atoms, 12 k-points, bands at 1 k-point) to 98 s (168 atoms, 9 k-points, bands at 17 k-points, cell with vacuum) on 16 vCPUs (AMD EPYC), summing to 3.5 min.", "Our DFT code, HSE06 single point with band energies (56 atoms, 12 k-points, bands at 2 k-points): 5.4 min on 16 vCPUs (AMD EPYC).", "Our DFT code, HSE06 single point, 2 runs (112 atoms, 4 k-points, cell with vacuum): 19 to 27 min each on 32 vCPUs (AMD EPYC).", "Together these used 44 vCPU-hours.", "These runs were for 3 cuts of its faces together."]}}